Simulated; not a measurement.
{"material": "amorphous SiO₂/largely crystalline HfO₂ with an oxide layer of 50% W and 50% Zr", "family": "dipole layers between amorphous silica and largely crystalline hafnia", "design": {"dopant": "W", "codopant": "Zr", "share": 50}, "added_cations_1e14_per_cm2": {"W": 3.63, "Zr": 3.63}, "method": "Learned potentials made this structure. NEP89 quenched the two films, and PET-MAD relaxed them, and then, with every mass set to 25 u, melted the middle of the stack at 5000 K, held it at 3200 K for 4.5 ps, cooled it to 1400 K in 9 ps and then to 100 K, and relaxed it. r²SCAN at 500 eV (PAW, Γ point, dipole correction) then relaxed it for up to 12 steps, towards 0.12 eV/Å. Atoms tagged 0 stayed where the potentials put them, and those tagged 2 moved as one body. The undoped stacks' and crystalline oxides' values were calculated beforehand in the DFT code, with the same PAW files. A threshold shift is the vacuum step of a blank, which is the same stack with a layer of HfO₂, less this stack's.", "check_against_measurements": "This method missed its check: for six elements, differences between mean shifts were 0.32 V off, where 0.25 was allowed and predicting no change gives 0.44. That supports a large change's direction, and not its size. The other quantities are unchecked. No measured shift was compared for W. No measured shift was compared for Zr.", "limits": "There is no silicon channel, gate metal or fixed charge, and the layer was put at the interface by hand. The potentials have no explicit long-range electrostatics. PET-MAD's energies favour large dipoles more than r²SCAN's do, so it probably exaggerates differences between layers. The slab's free faces can set its gap. The melt's height is fixed by an assumed volume for each oxide, which the added thickness mostly repeats.", "note": "This is one small glass. Its step scatters from glass to glass by 0.6 to 1.2 V, depending on the layer, so only the mean of many is a prediction. A state's shares are as the DFT code divides it among the atoms, and another division would give other shares.", "zero_of_the_shifts": "The blank only adds HfO₂ to HfO₂, which should shift nothing, yet its vacuum step lies 0.26 ± 0.05 V from that of the stack with no layer, for an unknown cause. So the zero of these shifts is unsure by about that much, and those from the blank were mostly more negative than the measured ones. This layer's mean shift is negative from the blank and positive from the stack with no layer, so the calculation doesn't show which way it moves a threshold.", "threshold_shift_of_all_cells_V": {"mean": -0.053, "standard_error": 0.065, "cells": 128, "mean_from_the_stack_with_no_layer": 0.211}, "r2SCAN": {"vacuum_step_hafnia_less_silica_eV": -1.12, "slab_gap_eV": 3.015, "highest_filled_state_shares": {"O": 0.95, "Si": 0.0, "Hf": 0.05, "W": 0.0, "Zr": 0.0}, "lowest_empty_state_shares": {"O": 0.37, "Si": 0.0, "Hf": 0.04, "W": 0.53, "Zr": 0.05}, "threshold_shift_V": -0.147, "largest_force_left_eV_per_angstrom": 0.1, "dopants": {"W": {"effective_coordination_number": 4.62, "oxygen_bond_angstrom": 1.838, "share_of_its_oxygens_on_Si": 0.11, "share_of_its_oxygens_on_Hf": 0.53}, "Zr": {"effective_coordination_number": 5.52, "oxygen_bond_angstrom": 2.099, "share_of_its_oxygens_on_Si": 0.1, "share_of_its_oxygens_on_Hf": 0.65}}, "Si_O_Si_bridges": 45, "oxygens_on_one_Si": 6, "O_O_bonds": 0}, "structure_from_the_learned_potentials": {"cell_angstrom": [10.5, 10.5, 30.0], "elements": "O O Si O O O O O O Si Si O Si Si Si O O O Si O O O Si O O O Si Si O O Si O O O Si O Si O O Si O O O O O Si O Si O Si Si O O Si Si Si O O O O O Si O O O O Si Si O O O O Hf O O Hf Hf O O Hf O O O Hf O O O O O O O O O Hf O O O Hf Hf O O Hf O Hf O O Hf O Hf O Hf O O O Hf O Hf Hf O O O O O Hf Hf O Hf Hf Hf Hf O O O O O O Hf O O O O Hf O O W O O O Zr W O W O O O W O Zr O Zr O O Zr O O O O O O O O O", "tags": "0111101110000010111110111110000101101110001000100110001101101110110101012112212111112221121122221122211112222121211112222211211211111122112222221111111111111111111111111111", "positions_angstrom": [[4.499, 5.243, 7.974], [1.884, 2.901, 9.848], [7.127, 4.873, 10.734], [4.169, 5.129, 13.463], [2.184, 8.194, 11.16], [5.368, 9.921, 7.803], [6.34, 5.894, 9.742], [9.27, 10.42, 10.372], [0.124, 6.969, 9.653], [0.792, 3.009, 8.624], [7.914, 2.068, 6.35], [8.447, 5.785, 8.483], [2.76, 0.124, 5.609], [0.438, 2.083, 5.839], [9.034, 6.588, 9.713], [2.792, 8.955, 5.196], [0.974, 6.037, 11.793], [8.299, 8.017, 9.899], [0.761, 7.445, 11.095], [8.626, 5.497, 10.888], [10.09, 8.356, 11.789], [0.823, 3.657, 5.455], [3.608, 8.726, 10.613], [6.216, 0.923, 9.799], [7.467, 9.088, 12.077], [8.229, 1.873, 11.504], [1.78, 2.452, 11.431], [3.788, 9.513, 7.997], [1.086, 4.467, 7.905], [6.609, 2.054, 5.345], [2.963, 7.455, 6.027], [4.38, 7.559, 9.761], [4.731, 3.863, 5.719], [6.961, 2.527, 20.425], [4.756, 5.986, 9.462], [4.02, 1.155, 5.191], [0.95, 5.046, 13.033], [5.398, 7.202, 12.262], [10.31, 5.763, 16.251], [8.201, 5.135, 7.026], [9.337, 1.757, 5.596], [6.716, 5.608, 6.457], [0.424, 1.572, 11.618], [8.079, 3.522, 7.054], [2.84, 0.066, 7.229], [6.01, 0.874, 8.219], [6.783, 3.394, 10.16], [5.057, 2.26, 5.877], [9.622, 5.495, 6.256], [9.593, 1.495, 10.698], [6.713, 1.966, 10.94], [3.342, 8.028, 7.504], [1.396, 0.926, 5.149], [5.08, 5.308, 6.444], [4.328, 0.68, 12.313], [4.984, 5.611, 12.213], [7.493, 1.018, 7.54], [3.057, 1.536, 11.802], [1.976, 7.304, 20.688], [1.676, 6.366, 6.044], [4.144, 5.274, 10.817], [6.578, 8.063, 13.011], [9.894, 2.55, 9.46], [4.261, 6.503, 5.646], [3.283, 9.816, 9.483], [7.434, 4.605, 15.379], [0.707, 5.04, 6.393], [8.765, 9.042, 11.076], [0.707, 1.94, 7.421], [1.679, 3.683, 12.507], [5.08, 1.998, 7.49], [9.369, 10.427, 13.897], [9.117, 4.665, 23.312], [5.539, 10.444, 21.091], [2.057, 2.678, 17.945], [3.866, 2.078, 24.417], [7.366, 2.079, 24.419], [3.685, 7.997, 15.774], [5.615, 6.027, 24.792], [2.113, 8.756, 19.339], [9.191, 10.114, 21.265], [7.076, 5.247, 19.409], [9.078, 5.066, 21.246], [8.816, 5.937, 14.767], [0.362, 8.801, 23.036], [9.118, 3.222, 24.841], [3.865, 8.8, 23.033], [5.732, 7.228, 20.981], [5.336, 4.665, 21.226], [3.869, 6.079, 22.834], [1.779, 5.812, 14.223], [3.092, 0.125, 16.087], [7.36, 8.799, 23.034], [9.11, 9.913, 23.319], [7.363, 6.08, 22.834], [9.111, 0.779, 24.792], [1.91, 2.069, 20.643], [0.308, 5.956, 20.67], [5.613, 9.917, 23.322], [7.37, 3.55, 23.026], [2.114, 3.22, 24.835], [0.285, 0.773, 20.667], [4.354, 2.594, 19.885], [2.575, 3.693, 19.65], [3.303, 10.491, 18.862], [0.366, 6.081, 22.832], [5.618, 4.667, 23.31], [5.614, 0.782, 24.798], [0.362, 7.324, 24.422], [9.276, 1.513, 19.558], [3.864, 7.325, 24.422], [2.257, 4.857, 21.229], [9.11, 8.468, 24.846], [0.75, 10.36, 18.92], [7.677, 6.706, 20.721], [7.124, 0.57, 18.484], [7.04, 9.11, 17.772], [0.364, 2.077, 24.416], [2.113, 6.025, 24.788], [3.868, 3.549, 23.024], [2.114, 0.778, 24.789], [0.362, 0.83, 22.833], [7.356, 1.984, 16.123], [7.468, 0.323, 20.467], [7.36, 7.324, 24.423], [7.411, 8.815, 19.682], [0.706, 4.148, 17.024], [2.113, 9.912, 23.317], [1.918, 0.781, 17.488], [3.988, 6.445, 20.743], [1.724, 3.363, 15.483], [4.905, 2.853, 15.05], [3.868, 7.756, 19.03], [9.537, 7.318, 20.135], [3.871, 0.83, 22.835], [2.113, 8.468, 24.845], [3.756, 0.809, 20.682], [6.001, 3.285, 17.902], [7.361, 0.83, 22.836], [0.366, 3.55, 23.022], [5.611, 8.471, 24.851], [2.117, 4.664, 23.31], [9.114, 6.027, 24.79], [5.616, 3.224, 24.837], [5.989, 3.794, 19.73], [1.227, 9.156, 14.886], [4.973, 4.98, 16.328], [5.77, 8.88, 14.172], [4.39, 6.609, 17.41], [6.251, 3.412, 16.061], [9.574, 3.132, 17.212], [4.44, 9.63, 15.299], [9.69, 7.83, 15.22], [1.41, 8.14, 17.576], [2.526, 5.694, 16.675], [10.034, 9.693, 15.272], [2.111, 10.034, 21.159], [1.308, 7.223, 15.826], [4.131, 5.129, 19.076], [3.309, 4.455, 15.101], [7.592, 7.043, 13.722], [6.424, 4.84, 12.193], [8.84, 1.352, 17.53], [0.916, 4.822, 19.011], [5.645, 1.626, 12.114], [0.135, 0.668, 16.409], [8.633, 9.743, 16.709], [4.398, 9.664, 11.687], [9.919, 4.901, 13.553], [6.195, 7.392, 17.27], [4.185, 0.359, 13.897], [5.59, 10.039, 16.563]]}, "structure_after_r2SCAN": {"cell_angstrom": [10.5, 10.5, 30.0], "elements": "O O Si O O O O O O Si Si O Si Si Si O O O Si O O O Si O O O Si Si O O Si O O O Si O Si O O Si O O O O O Si O Si O Si Si O O Si Si Si O O O O O Si O O O O Si Si O O O O Hf O O Hf Hf O O Hf O O O Hf O O O O O O O O O Hf O O O Hf Hf O O Hf O Hf O O Hf O Hf O Hf O O O Hf O Hf Hf O O O O O Hf Hf O Hf Hf Hf Hf O O O O O O Hf O O O O Hf O O W O O O Zr W O W O O O W O Zr O Zr O O Zr O O O O O O O O O", "tags": "0111101110000010111110111110000101101110001000100110001101101110110101012112212111112221121122221122211112222121211112222211211211111122112222221111111111111111111111111111", "positions_angstrom": [[4.499, 5.243, 7.974], [1.872, 2.876, 9.868], [7.112, 4.786, 10.748], [4.2, 4.956, 13.51], [2.174, 8.175, 11.135], [5.368, 9.921, 7.803], [6.342, 5.831, 9.768], [9.234, 10.37, 10.415], [0.132, 6.849, 9.753], [0.792, 3.009, 8.624], [7.914, 2.068, 6.35], [8.447, 5.785, 8.483], [2.76, 0.124, 5.609], [0.438, 2.083, 5.839], [9.035, 6.511, 9.758], [2.792, 8.955, 5.196], [1.036, 6.072, 11.974], [8.319, 7.944, 9.965], [0.769, 7.404, 11.162], [8.621, 5.384, 10.891], [10.108, 8.336, 11.836], [0.823, 3.657, 5.455], [3.606, 8.701, 10.62], [6.201, 0.872, 9.803], [7.492, 8.977, 12.163], [8.213, 1.844, 11.5], [1.771, 2.406, 11.456], [3.788, 9.513, 7.997], [1.086, 4.467, 7.905], [6.609, 2.054, 5.345], [2.963, 7.455, 6.027], [4.388, 7.52, 9.797], [4.731, 3.863, 5.719], [7.072, 2.416, 20.616], [4.757, 5.947, 9.493], [4.02, 1.155, 5.191], [1.001, 4.998, 13.141], [5.439, 7.095, 12.381], [10.413, 5.587, 16.382], [8.201, 5.135, 7.026], [9.337, 1.757, 5.596], [6.716, 5.608, 6.457], [0.409, 1.528, 11.614], [8.079, 3.522, 7.054], [2.84, 0.066, 7.229], [6.01, 0.874, 8.219], [6.722, 3.323, 10.169], [5.057, 2.26, 5.877], [9.622, 5.495, 6.256], [9.578, 1.456, 10.694], [6.682, 1.899, 10.963], [3.342, 8.028, 7.504], [1.396, 0.926, 5.149], [5.08, 5.308, 6.444], [4.303, 0.608, 12.398], [4.996, 5.515, 12.272], [7.493, 1.018, 7.54], [3.038, 1.485, 11.875], [2.081, 7.172, 20.888], [1.676, 6.366, 6.044], [4.157, 5.234, 10.858], [6.633, 7.949, 13.12], [9.89, 2.515, 9.456], [4.261, 6.503, 5.646], [3.308, 9.801, 9.492], [7.544, 4.509, 15.586], [0.707, 5.04, 6.393], [8.767, 8.984, 11.134], [0.707, 1.94, 7.421], [1.653, 3.636, 12.532], [5.08, 1.998, 7.49], [9.39, 10.281, 14.134], [9.235, 4.544, 23.535], [5.652, 10.328, 21.315], [2.188, 2.545, 18.147], [3.983, 1.957, 24.64], [7.483, 1.958, 24.642], [3.794, 7.896, 15.902], [5.732, 5.906, 25.015], [2.215, 8.612, 19.528], [9.307, 9.988, 21.488], [7.195, 5.125, 19.628], [9.199, 4.943, 21.461], [8.884, 5.851, 14.921], [0.479, 8.681, 23.259], [9.236, 3.102, 25.064], [3.983, 8.68, 23.256], [5.848, 7.093, 21.204], [5.442, 4.532, 21.444], [3.987, 5.958, 23.057], [1.856, 5.676, 14.371], [3.155, -0.016, 16.246], [7.477, 8.679, 23.257], [9.228, 9.793, 23.542], [7.481, 5.96, 23.057], [9.228, 0.658, 25.014], [2.014, 1.939, 20.864], [0.424, 5.813, 20.881], [5.731, 9.796, 23.545], [7.487, 3.43, 23.248], [2.232, 3.099, 25.058], [0.405, 0.628, 20.883], [4.463, 2.456, 20.104], [2.688, 3.555, 19.864], [3.416, 10.36, 19.066], [0.483, 5.96, 23.055], [5.736, 4.546, 23.533], [5.732, 0.661, 25.021], [0.48, 7.203, 24.645], [9.385, 1.362, 19.774], [3.981, 7.204, 24.645], [2.377, 4.726, 21.442], [9.227, 8.348, 25.069], [0.869, 10.221, 19.123], [7.801, 6.59, 20.937], [7.193, 0.463, 18.699], [7.087, 9.025, 17.968], [0.481, 1.957, 24.639], [2.231, 5.904, 25.011], [3.985, 3.428, 23.247], [2.231, 0.658, 25.012], [0.479, 0.709, 23.056], [7.476, 1.898, 16.353], [7.579, 0.178, 20.68], [7.478, 7.204, 24.646], [7.517, 8.692, 19.874], [0.844, 4.024, 17.216], [2.231, 9.791, 23.54], [2.042, 0.653, 17.689], [4.103, 6.317, 20.958], [1.886, 3.233, 15.679], [5.043, 2.741, 15.219], [3.975, 7.628, 19.239], [9.672, 7.196, 20.355], [3.989, 0.709, 23.058], [2.231, 8.347, 25.068], [3.868, 0.676, 20.892], [6.084, 3.197, 18.1], [7.478, 0.71, 23.058], [0.483, 3.429, 23.245], [5.728, 8.351, 25.074], [2.235, 4.543, 23.533], [9.232, 5.906, 25.013], [5.734, 3.104, 25.06], [6.09, 3.685, 19.936], [1.265, 9.003, 15.045], [5.062, 4.885, 16.48], [5.817, 8.786, 14.259], [4.46, 6.495, 17.594], [6.36, 3.308, 16.258], [9.74, 2.976, 17.459], [4.511, 9.533, 15.408], [9.73, 7.7, 15.49], [1.541, 7.986, 17.747], [2.626, 5.582, 16.821], [10.102, 9.569, 15.496], [2.222, 9.896, 21.369], [1.368, 7.072, 15.99], [4.244, 5.003, 19.283], [3.428, 4.345, 15.227], [7.658, 6.946, 13.851], [6.436, 4.748, 12.216], [8.946, 1.226, 17.76], [1.052, 4.7, 19.203], [5.634, 1.533, 12.149], [0.233, 0.527, 16.617], [8.715, 9.615, 16.955], [4.366, 9.607, 11.737], [9.972, 4.857, 13.669], [6.252, 7.3, 17.468], [4.189, 0.265, 13.986], [5.69, 9.95, 16.651]]}, "run_times": ["melt and quench of 2 cells with the learned potential PET-MAD, 64 runs (172 atoms): 2,809 to 6,011 s each on 4 vCPUs (AMD EPYC, Intel Xeon).", "r²SCAN relaxation, 128 runs (172 atoms): 131 to 934 s each on 16 vCPUs (AMD EPYC, Intel Xeon).", "HSE06 single point, 4 runs (172 atoms): 763 to 1,164 s each on 16 vCPUs (Intel Xeon)."]}